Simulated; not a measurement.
{"material": "AlN with Ca on 4.17% of the cation sites and Ti on 4.17% of the cation sites, stress-free", "series": ["AlN with 2 X on cation sites and 2 Ti on cation sites, in a cell of 48 formula units, stress-free: the element X changes", "Wurtzites with 2 Ca on cation sites and 2 Ti on cation sites, in a cell of 48 formula units, stress-free: the host changes", "AlN with 2 Ca on cation sites and 2 X on cation sites, in a cell of 48 formula units, stress-free: the element X changes", "AlN with n Ca on cation sites and n Ti on cation sites, in a cell of 48 formula units, stress-free: the number n changes"], "method": "Plane-wave PAW DFT in our DFT code, with static nuclei, in a neutral periodic cell of 48 formula units, Al44Ca2Ti2N48. Structures were searched with the learned potential PET-MAD, which also proposed the steps, and relaxed on r²SCAN+rVV10's forces at the k-point (¼, ¼, ¼). Values in r²SCAN, PBEsol and LDA are each relaxed again in that functional, on its own lattice, and HSE06's are single points on the r²SCAN+rVV10 structures. Energies, gaps and charges are taken on four k-points that include Γ, after a search for lower electronic states, which also tries spin in the main method, and in the others if the gap is narrow. A gap is between the last filled and the first empty level there, a defect's included. The smooth cutoff is centred at 570 eV, or 510 eV in HSE06. The cell's size and c/a are free, and it keeps its hexagonal shape. The cations are in one fixed quasi-random arrangement. Coordinations are Hoppe's effective ones, with their weighted bond lengths. The dopants' and vacancies' sites aren't searched again in the reversed state, so it can differ in energy. Uniform reversal is a climbing elastic band on which the columns of atoms along c are held in step. The atoms are otherwise free. A barrier is its top over the starting state. That top wasn't tested for a second unstable direction, so a lower way may lie beside it. The polarisation is half the charge that a reversal moves along c, by Berry phases. Those phases, and the images' and the reversed state's energies, are at (¼, ¼, ¼). The steepest slope is the field along c at which the band's own path would run downhill throughout. Nothing is relaxed in a field, so it only estimates the intrinsic coercive field. Real films switch by nuclei and moving walls, at lower fields. The free path holds no atoms, and its barrier depends on the cell's size. It was searched with PET-MAD, on which its way between the saddles rests. The other methods have only the saddle that is highest in the main one.", "known_errors": ["The checks against measurements give mean differences, for r²SCAN+rVV10 unless another method is named. Our marks were set beforehand. A value's is in brackets, and changes between compositions or stresses have to be within 50% of their size, with 80% going the right way.", "The polarisation, against the remanent one of AlScN, AlBN, AlYN, AlGdN, GaScN and ZnMgO films: 7% off on 15 values (mark 10%); the changes are 37% off; 6 of 6 go the right way. This met our marks.", "The steepest slope of a uniform reversal's energy against its polarisation, in stress-free cells, against alloy films' coercive fields: 4.0 times as large on 9 values (mark 50%). This missed our marks. In clamped AlScN it's 6 times. Films switch by nuclei and moving walls.", "That slope's relative changes, against those of coercive fields: the changes are 39% off; 12 of 14 go the right way. This met our marks.", "Barriers have no measured values. Other dopants weren't checked, nor the effects of vacancies.", "VASP's r²SCAN+rVV10 differs by 1% on 6 barriers (of 228 meV per formula unit on average).", "In undoped crystals, on 24 barriers (of 409 meV per formula unit on average), the differences from the RPA are 3% for r²SCAN+rVV10, 4% for r²SCAN, 8% for PBEsol, 4% for LDA and 2% for HSE06.", "The free path is searched twice, the second time harder, and the lower sound one is kept. ", "Our DFT code warns that the Berry phases' mesh is coarse, but 2×2×4 k-points changed 7 polarisations by 0.2% at most.", "Another quasi-random arrangement of the dopants changed 12 uniform barriers by 4% on average, and 19 meV per formula unit at most."], "starting_state": {"r²SCAN+rVV10": {"a_A": 3.141, "c_A": 4.998, "c_over_a": 1.591, "mean_u": 0.3833, "least_and_most_buckling_of_a_column_A": [0.38, 0.64], "volume_per_cation_site_A3": 21.36, "by_element": {"Al": {"coordination": 4.0, "bond_A": 1.894, "bader_charge_e": 2.5}, "Ca": {"coordination": 4.0, "bond_A": 2.223, "bader_charge_e": 1.42}, "Ti": {"coordination": 4.0, "bond_A": 1.922, "bader_charge_e": 2.05}, "N": {"coordination": 3.9, "bond_A": 1.897, "bader_charge_e": -2.43}}}, "gap_eV": {"r²SCAN+rVV10": 3.0, "HSE06": 4.12}}, "uniform_reversal": {"by the layered hexagonal structure": {"motion": "Each buckled layer flattens, and buckles the other way.", "barrier_meV_per_formula_unit": {"r²SCAN+rVV10": 202.5, "r²SCAN": 211.5, "PBEsol": 168.2, "LDA": 165.6, "HSE06": 201.1}, "polarisation_uC_per_cm2": {"r²SCAN+rVV10": 130.9, "r²SCAN": 130.7, "PBEsol": 129.8, "LDA": 131.8}, "steepest_slope_as_a_field_there_and_back_MV_per_cm": {"r²SCAN+rVV10": [27.5, 27.5], "r²SCAN": [28.6, 28.6], "PBEsol": [23.5, 23.4], "LDA": [23.7, 23.6]}, "reversed_state's_energy_meV_per_formula_unit": {"r²SCAN+rVV10": 5.0, "r²SCAN": 4.9, "PBEsol": 4.7, "LDA": 4.9}, "r²SCAN+rVV10": {"anions'_mean_travel_against_the_cations_A": 1.168, "effective_charge_of_an_anion_over_that_travel_e": -2.99, "images": {"charge_switched_uC_per_cm2": [0.0, 8.1, 20.2, 38.4, 63.9, 97.6, 135.3, 166.6, 199.6, 224.6, 242.0, 253.7, 261.8], "energy_meV_per_formula_unit": [0.0, 15.6, 58.4, 120.4, 177.3, 199.4, 195.4, 202.5, 179.4, 122.1, 61.8, 20.4, 5.0], "largest_force_left_eV_per_A": 0.06}}, "top": {"r²SCAN+rVV10": {"a_A": 3.3, "c_A": 4.287, "c_over_a": 1.299, "mean_u": 0.5296, "least_and_most_buckling_of_a_column_A": [-0.14, -0.09], "volume_per_cation_site_A3": 20.21, "by_element": {"Al": {"coordination": 4.3, "bond_A": 1.932, "bader_charge_e": 2.52}, "Ca": {"coordination": 4.9, "bond_A": 2.203, "bader_charge_e": 1.38}, "Ti": {"coordination": 4.6, "bond_A": 1.979, "bader_charge_e": 2.07}, "N": {"coordination": 4.2, "bond_A": 1.937, "bader_charge_e": -2.45}}}, "gap_eV": {"r²SCAN+rVV10": 1.96, "HSE06": 2.92}}}}, "lowest_free_path_found": {"search": "PET-MAD relaxed 10 paths, towards 1 reversed state. The one that was kept, by its r²SCAN+rVV10 top, began as the route by the layered hexagonal structure, taken by single columns. It has 22 high summits in PET-MAD, of which r²SCAN+rVV10 refined 1.", "barrier_meV_per_formula_unit": {"r²SCAN+rVV10": 80.8, "r²SCAN": 77.3, "PBEsol": 78.6, "LDA": 81.9, "HSE06": 77.4}, "r²SCAN+rVV10": {"barrier_eV_per_cell": 3.88, "barrier_over_the_lowest_uniform_one": 0.4, "columns_at_the_top": {"under a fifth of the way": 10, "on their way": 1, "over four fifths of the way": 13}}, "top": {"r²SCAN+rVV10": {"a_A": 3.151, "c_A": 5.062, "c_over_a": 1.606, "mean_u": 0.5148, "least_and_most_buckling_of_a_column_A": [-0.66, 0.67], "volume_per_cation_site_A3": 21.76, "by_element": {"Al": {"coordination": 3.9, "bond_A": 1.889, "bader_charge_e": 2.5}, "Ca": {"coordination": 4.0, "bond_A": 2.225, "bader_charge_e": 1.43}, "Ti": {"coordination": 4.0, "bond_A": 1.926, "bader_charge_e": 2.05}, "N": {"coordination": 3.8, "bond_A": 1.893, "bader_charge_e": -2.44}}}, "gap_eV": {"r²SCAN+rVV10": 2.8, "HSE06": 3.9}}}, "changes": {"from": "AlN, stress-free", "the barrier to uniform reversal by the layered hexagonal structure, in meV per formula unit": {"r²SCAN+rVV10": -23.7, "r²SCAN": -23.3, "PBEsol": -26.3, "LDA": -28.5, "HSE06": -22.5, "methods_agree_on_the_sign": "yes"}, "the barrier on the lowest free path found, in meV per formula unit": {"r²SCAN+rVV10": -14.2, "r²SCAN": -14.1, "PBEsol": -13.9, "LDA": -14.1, "HSE06": -14.6, "methods_agree_on_the_sign": "yes"}, "the polarisation that reverses by the layered hexagonal structure, in μC/cm²": {"r²SCAN+rVV10": -4.1, "r²SCAN": -4.0, "PBEsol": -4.0, "LDA": -4.2, "methods_agree_on_the_sign": "yes"}}, "r²SCAN+rVV10_structure_at_the_top_by_the_layered_hexagonal_structure": {"cell_A": [[9.9, 0.0, 0.0], [0.0, 11.431, 0.0], [0.0, 0.0, 8.574]], "fractional_positions": {"Al": "0.9995 0.0010 0.9660; 0.1659 0.2505 0.9644; 0.9997 0.1679 0.2109; 0.1638 0.4168 0.2083; 0.9967 0.0012 0.4606; 0.1634 0.2529 0.4621; 0.0001 0.1671 0.7161; 0.1608 0.4169 0.7179; 0.9978 0.4994 0.9646; 0.1639 0.7508 0.9640; 0.0007 0.6650 0.2116; 0.1636 0.9160 0.2121; 0.9958 0.5001 0.4613; 0.1592 0.7487 0.4620; 0.0003 0.6644 0.7146; 0.1608 0.9156 0.7138; 0.3309 0.9992 0.9647; 0.5012 0.2442 0.9664; 0.3316 0.1687 0.2118; 0.5001 0.4158 0.2112; 0.5021 0.2493 0.4599; 0.3315 0.1652 0.7145; 0.3306 0.5023 0.9591; 0.5005 0.7499 0.9579; 0.3304 0.6685 0.2093; 0.5007 0.9174 0.2097; 0.5040 0.7493 0.4696; 0.3284 0.6713 0.7171; 0.5037 0.9170 0.7166; 0.6692 0.9987 0.9664; 0.8325 0.2488 0.9633; 0.6684 0.1653 0.2140; 0.8355 0.4128 0.2145; 0.6708 0.9978 0.4604; 0.8338 0.2475 0.4639; 0.6687 0.1601 0.7135; 0.8385 0.4154 0.7124; 0.6721 0.5013 0.9582; 0.8359 0.7526 0.9578; 0.8351 0.9190 0.2136; 0.6734 0.5007 0.4684; 0.8374 0.7534 0.4693; 0.6723 0.6702 0.7097; 0.8361 0.9195 0.7127", "Ca": "0.3327 0.9998 0.4656; 0.5030 0.4128 0.7193", "Ti": "0.3302 0.5013 0.4656; 0.6688 0.6673 0.2181", "N": "0.9992 0.0030 0.2246; 0.1635 0.2525 0.2261; 0.0005 0.1666 0.4795; 0.1596 0.4185 0.4766; 0.9983 0.0026 0.7323; 0.1646 0.2522 0.7305; 0.9992 0.1680 0.9772; 0.1656 0.4182 0.9791; 0.9989 0.5000 0.2265; 0.1648 0.7478 0.2260; 0.9973 0.6630 0.4786; 0.1424 0.9056 0.4787; 0.9991 0.4991 0.7298; 0.1633 0.7499 0.7305; 0.9975 0.6657 0.9776; 0.1616 0.9144 0.9792; 0.3328 0.9991 0.2093; 0.5018 0.2487 0.2244; 0.3316 0.1904 0.4785; 0.5046 0.4199 0.4614; 0.3299 0.9964 0.7417; 0.5025 0.2251 0.7346; 0.3302 0.1688 0.9805; 0.5008 0.4198 0.9901; 0.3293 0.5021 0.2288; 0.4976 0.7490 0.2293; 0.3323 0.6716 0.4765; 0.5226 0.9060 0.4827; 0.3122 0.5109 0.7257; 0.5011 0.7460 0.7276; 0.3334 0.6687 0.9789; 0.5031 0.9136 0.9754; 0.6676 0.9985 0.2244; 0.8342 0.2487 0.2301; 0.6680 0.1641 0.4745; 0.8346 0.4140 0.4748; 0.6719 0.9971 0.7328; 0.8321 0.2498 0.7270; 0.6703 0.1646 0.9828; 0.8338 0.4146 0.9822; 0.6708 0.4998 0.2295; 0.8378 0.7518 0.2312; 0.6709 0.6666 0.4755; 0.8347 0.9182 0.4753; 0.6913 0.5120 0.7291; 0.8364 0.7537 0.7251; 0.6693 0.6693 0.9809; 0.8352 0.9151 0.9813"}}, "run_times": ["one route's r²SCAN+rVV10 relaxations and elastic bands in our DFT code, with starts and steps from PET-MAD (96 atoms): 633 s on 8 vCPUs (AMD EPYC).", "a search for paths with PET-MAD, and its r²SCAN+rVV10 saddles in our DFT code, 2 runs (96 atoms): 1,791 to 6,444 s each on 16 vCPUs (AMD EPYC, Intel Xeon).", "r²SCAN+rVV10 single points in our DFT code, with a search for lower electronic states and Bader charges (96 atoms): 186 s on 16 vCPUs (AMD EPYC).", "the phases, bands and saddle relaxed again in r²SCAN, in our DFT code, with steps from PET-MAD (96 atoms): 617 s on 8 vCPUs (AMD EPYC).", "r²SCAN single points in our DFT code, with a search for lower electronic states (96 atoms): 123 s on 16 vCPUs (AMD EPYC).", "the phases, bands and saddle relaxed again in PBEsol, in our DFT code, with steps from PET-MAD (96 atoms): 409 s on 8 vCPUs (AMD EPYC).", "PBEsol single points in our DFT code, with a search for lower electronic states (96 atoms): 54 s on 16 vCPUs (AMD EPYC).", "the phases, bands and saddle relaxed again in LDA, in our DFT code, with steps from PET-MAD (96 atoms): 519 s on 8 vCPUs (AMD EPYC).", "LDA single points in our DFT code, with a search for lower electronic states (96 atoms): 40 s on 16 vCPUs (Intel Xeon).", "HSE06 single points in our DFT code, with a search for lower electronic states (96 atoms): 2,246 s on 16 vCPUs (Intel Xeon).", "r²SCAN+rVV10 single points in our DFT code, with a search for lower electronic states and Berry phases (96 atoms): 254 s on 16 vCPUs (AMD EPYC).", "r²SCAN single points in our DFT code, with a search for lower electronic states and Berry phases (96 atoms): 130 s on 16 vCPUs (AMD EPYC).", "PBEsol single points in our DFT code, with a search for lower electronic states and Berry phases (96 atoms): 89 s on 16 vCPUs (AMD EPYC).", "LDA single points in our DFT code, with a search for lower electronic states and Berry phases (96 atoms): 151 s on 16 vCPUs (Intel Xeon)."]}